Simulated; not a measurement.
{"fragment": "(CH3)2NNH2", "formula": "C2H8N2", "covered_by": "CO*, 10 in the cell, or 9.9 a nm²", "face": "Rh(111)", "about": "Part of a network of reactions for the thermal atomic layer deposition of Rh on itself. The slab was cut from the crystal at rev-vdW-DF2's lattice (a = 3.811 Å), and is 6.6 Å thick, with its lowest 50% of atoms held. In rev-vdW-DF2's tests of this slab with Cl, CO and an adatom, a finer k-mesh than the energies' moved an energy of adsorption by up to 0.01 eV (0.6%), a wider cell (where the site was the same) by 0.04 eV (2.1%), and more held layers by 0.06 eV (3.0%), where the percentages are of those energies' mean size. The clean slab has no moment in rev-vdW-DF2, but r²SCAN+rVV10 has a magnetic state that is 3 meV an atom lower, which isn't used.", "method": "Plane-wave PAW DFT in our DFT code. rev-vdW-DF2 made the structures and vibrations, from starts that learned potentials proposed, and r²SCAN+rVV10, optB88-vdW and RPBE are single points on those structures. optB88-vdW is close kin to rev-vdW-DF2, so their agreement shows little. RPBE has no dispersion, so it binds large fragments too weakly, to the slab and to each other. A star marks what is adsorbed. Energies are electronic, with no zero-point energy unless they say so. PET-MAD ran with D3 dispersion. The slab is Rh64, with its lowest 32 atoms held, in a cell of 1.01 nm² by 25 Å, with a dipole correction. Its k-mesh is 2×2 shifted for structures and 3×3 shifted for energies, which are extrapolated from a Gaussian smearing of 0.2 eV. Each energy had a search for lower electronic states. rev-vdW-DF2's also tested for a magnet, and the other methods have spin only where it found one. In a bond or a structure the slab's atoms are marked (s) and the layer's (l), and z is from the slab's highest atom under the layer alone. Atoms count as bonded within 1.22 times the sum of their covalent radii plus 0.1 Å, and hollows of different stacking aren't told apart. Wavenumbers are with the slab held still, so by the reduced mass the stretch of a bond to one of its atoms is too low, by up to about half where that atom is much the lighter. The layer is held still too, so the stretch of a heavy atom's bond to one of its light atoms can be several times too low. The layer's copies are spectators, and whatever the equation names is added to them. Every structure has that same count, which stay whole on the slab but are arranged anew, and its energy is taken against the layer alone, as its own search arranged it, which needn't be the lowest way. What is added can squeeze the spectators into the rest of a small cell, which can cost more than on a wide face at this coverage. Only a metal atom that is added, bare or in a complex, may bond to spectators, and not if one of its ligands is their like. Any other bond to one counts as another species, and so as another step. Whether such a layer would form, or last at a process's temperature, isn't tested here.", "the_layer_alone_in_rev-vdW-DF2": {"copies_by_their_bonds": {"C to 3 Rh": 6, "C to 2 Rh": 2, "C to 1 Rh": 2}}, "known_errors": ["Against 9 binding energies of H, O and small molecules on Ru, Rh and Ir, derived from measurements, the mean absolute error was 0.33 eV (29% of the mean size) in rev-vdW-DF2, 0.49 (43%) in r²SCAN+rVV10, 0.33 (29%) in optB88-vdW and 0.29 (25%) in RPBE. In rev-vdW-DF2, all of them were too strong. RPBE's error is mostly that of NH₃ and two alkanes, which it binds too weakly or not at all. In rev-vdW-DF2, 7 differences between them of over 0.2 eV (0.61 on average) were 25% off, and 100% had the right sign. So rev-vdW-DF2 missed our pass mark (0.2 eV and 25%, with differences under 50% off and 85% right in sign). Trends between faces are barely tested. No measured case had a halogen, a precursor or a large ligand, or was on Mo or a compound.", "That check is of clean faces. Among spectators only two values were checked, water's binding among O on Ru and CO's barrier to burning among O on Rh (with 0.44 of a layer, against the measured 0.5), and the mean absolute error was 0.18 eV (20% of the mean size) in rev-vdW-DF2, 0.33 (37%) in r²SCAN+rVV10, 0.18 (21%) in optB88-vdW and 0.27 (30%) in RPBE. These are too few for a pass.", "A lower arrangement may exist. A fragment that is no step's reactant has seldom had such a start.", "Of 161 random states and tops on covered faces, a search twice as long from another seed found one lower by over 0.1 eV for 29 (18%), by 1.12 eV at most, and only a higher one for 25. It found one for 1 of the 2 that had none.", "In 14 random cases with no spin in the narrower cells, VASP's r²SCAN+rVV10 gave the saddles' heights over their two ends within 0.008 eV of this program's on average (1.0% of their mean size), and 0.04 eV at worst."], "search": "The learned potential PET-MAD relaxed 72 starts, and then 32 changes to the lowest. Another learned potential relaxed the lowest again. DFT relaxed 4 of the proposed structures.", "reaction": "(CH3)2NNH2(g) → (CH3)2NNH2*", "its_energy_eV": {"covered": {"rev-vdW-DF2": -1.75, "r²SCAN+rVV10": -2.14, "optB88-vdW": -1.66, "RPBE": 0.71, "range": "2.85 eV, 182% of their mean size (0.48 eV without RPBE)", "signs": "differ, but only by RPBE's"}, "clean": {"rev-vdW-DF2": -1.7, "r²SCAN+rVV10": -1.99, "optB88-vdW": -1.72, "RPBE": -0.36}}, "rise_from_the_clean_face_eV": {"rev-vdW-DF2": -0.05, "r²SCAN+rVV10": -0.15, "optB88-vdW": 0.06, "RPBE": 1.07, "range": "1.22 eV, 367% of their mean size (0.21 eV without RPBE)", "signs": "differ"}, "in_rev-vdW-DF2": {"bonded": "N to 1 Rh (×2)", "bonded_on_the_clean_face": "N to 1 Rh (×2)", "bonds_to_the_slab_Å": {"N5–Rh(s)": [2.33], "N10–Rh(s)": [2.12]}, "own_bonds_Å": {"C1–N5": 1.48, "N5–C6": 1.48, "N5–N10": 1.48}, "bader_charge_e": 0.49, "bader_charges_e": {"C1": 0.28, "N5": -0.63, "C6": 0.28, "N10": -0.68}, "work_function_eV": {"the_layer_alone": 7.07, "with_it": 6.12}, "wavenumbers_cm-1": "131 169 183 203 229 326 331 380 452 478 563 684 762 905 954 1068 1102 1143 1177 1215 1321 1384 1411 1414 1435 1440 1459 1545 2939 2944 3079 3085 3135 3142 3202 3276", "to_the_nearest_spectators_Å": ["H11–O(l) 2.06", "H12–O(l) 2.09", "H7–O(l) 2.13"], "structure_Å": "C1 0.00 0.00 3.02; H2 0.58 -0.01 3.95; H3 -1.06 -0.08 3.25; H4 0.19 0.92 2.48; N5 0.37 -1.18 2.20; C6 0.01 -2.38 2.98; H7 -1.06 -2.33 3.20; H8 0.21 -3.29 2.41; H9 0.58 -2.40 3.92; N10 1.84 -1.17 1.98; H11 2.23 -0.33 2.42; H12 2.24 -2.01 2.43; Rh(s) -0.31 -1.17 -0.03; Rh(s) 2.24 -1.17 -0.10; O(l) 2.32 1.73 2.44; O(l) 2.35 -4.09 2.48; O(l) -3.06 -2.59 2.51"}, "run_times": ["a search for a fragment's layers with the learned potential PET-MAD (104 atoms): 1,546 s on 16 vCPUs (AMD EPYC).", "anneals by molecular dynamics, and relaxations with a learned potential, and not DFT (84 atoms): 80 s on one shared H100.", "relaxations with a learned potential, and not DFT, 2 runs (84 to 96 atoms): 2 s each on one shared H100.", "rev-vdW-DF2 relaxation of a slab in our DFT code, 8 runs (84 to 96 atoms): 51 to 296 s each on 16 vCPUs (AMD EPYC, Intel Xeon).", "rev-vdW-DF2 single point on a slab in our DFT code, with a search for lower electronic states, 3 runs (84 to 96 atoms): 80 to 1,271 s each on 16 vCPUs (AMD EPYC, Intel Xeon).", "a search for a fragment's poses with the learned potential PET-MAD (76 atoms): 372 s on 16 vCPUs (AMD EPYC).", "a search for a fragment's poses among spectators with the learned potential PET-MAD (96 atoms): 359 s on 16 vCPUs (Intel Xeon).", "r²SCAN+rVV10 single point on a slab in our DFT code, with a search for lower electronic states, 2 runs (84 to 96 atoms): 171 to 386 s each on 16 vCPUs (AMD EPYC, Intel Xeon).", "optB88-vdW single point on a slab in our DFT code, with a search for lower electronic states, 2 runs (84 to 96 atoms): 48 to 61 s each on 16 vCPUs (AMD EPYC).", "RPBE single point on a slab in our DFT code, with a search for lower electronic states, 2 runs (84 to 96 atoms): 43 to 154 s each on 16 vCPUs (AMD EPYC, Intel Xeon).", "rev-vdW-DF2 force constants of an adsorbate by finite differences in our DFT code, 2 runs (96 atoms): 676 to 1,420 s each on 16 vCPUs (AMD EPYC, Intel Xeon)."]}